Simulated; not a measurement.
{"formula": "K2Mo2O7", "space_group": "P-1", "property": "elastic stiffness", "method": {"name": "r²SCAN, from the stresses under strains of about 1% with the atoms relaxed, at 0 K", "program": "dft", "known_error": "In our tests of r²SCAN on semiconductors and insulators without moments, the bulk modulus was typically 6% from the measured one (167 crystals), and the shear modulus 4%, mostly too high (57)."}, "notes": ["The constants are the independent ones, in Voigt's notation, with x along a and y in the plane of a and b.", "The first three moduli are a polycrystal's, as Hill's means of Reuss's and Voigt's bounds, and they give the sound speeds and the Debye temperature. The hydrostatic bulk modulus is a single crystal's, in the limit of zero pressure. The minimum conductivity is Cahill's estimate of what vibrations alone would carry in the same solid fully disordered, at high temperature, and isn't the crystal's.", "An elastically stable crystal can still have unstable vibrations.", "The remaining notes are on the crystal's structure and ground state.", "In a wide-gap oxide of Ti, V, Nb, Ta, Mo or W, the gap in r²SCAN is typically 0 to 15% below the measured edge of absorption, by our tests."], "caution": "Some of these results are doubtful; see the notes after them.", "structure": {"cell": {"a": 6.979, "b": 7.244, "c": 7.56, "alpha": 82.08, "beta": 68.34, "gamma": 85.66}, "sites": [["K", "2i", 0.1943, 0.3374, 0.3445], ["K", "2i", 0.2612, 0.8805, 0.0641], ["Mo", "2i", 0.2531, 0.4121, 0.8074], ["Mo", "2i", 0.3269, 0.8497, 0.5535], ["O", "2i", 0.0109, 0.5901, 0.1492], ["O", "2i", 0.1183, 0.9608, 0.7107], ["O", "2i", 0.2136, 0.708, 0.4531], ["O", "2i", 0.3232, 0.2703, 0.9814], ["O", "2i", 0.3511, 0.6494, 0.7665], ["O", "2i", 0.3789, 0.3142, 0.593], ["O", "2i", 0.4431, 0.0312, 0.3579]], "relaxed_in": "r²SCAN", "starting_structure": "a measured one from the Crystallography Open Database"}, "values": {"bulk_modulus_GPa": 32.5, "shear_modulus_GPa": 15.7, "young_modulus_GPa": 40.5, "poisson_ratio": 0.29, "elastically_stable": true, "elastic_constants_GPa": {"C11": 49.1, "C12": 21.3, "C13": 27.3, "C22": 81.7, "C23": 14.2, "C33": 52.2, "C44": 17.2, "C55": 14.3, "C66": 18.6, "C14": -5.8, "C15": 2.8, "C16": -2.2, "C24": -12.0, "C25": -2.7, "C26": 3.3, "C34": -1.8, "C35": 3.5, "C36": 5.3, "C45": 3.5, "C46": -3.3, "C56": -7.1}, "density_g_per_cm3": 3.61, "hydrostatic_bulk_modulus_GPa": 30.7, "bulk_modulus_bounds_GPa": [30.7, 34.3], "shear_modulus_bounds_GPa": [13.3, 18.0], "universal_anisotropy_index": 1.9, "bulk_over_shear_modulus": 2.07, "young_moduli_along_x_y_z_GPa": [29.9, 66.4, 32.7], "linear_compressibilities_along_x_y_z_per_TPa": [11.4, 8.81, 12.3], "longitudinal_sound_speed_km_per_s": 3.85, "transverse_sound_speed_km_per_s": 2.08, "mean_sound_speed_km_per_s": 2.33, "debye_temperature_K": 275, "minimum_lattice_thermal_conductivity_W_per_m_K": 0.7}, "ground_state": {"method": "r²SCAN", "program": "dft", "energy_above_hull_meV_per_atom": 0, "magnetic_order": "none"}, "notes_on_the_results": {"notes": ["The crystal is so anisotropic that its polycrystal's shear modulus, and what follows from that, is only a rough guide."]}, "run_times": {"this_property": ["r²SCAN relaxation in a fixed cell for the elastic constants, 7 runs (22 atoms, 64 k-points): from 65 s (7 steps) to 3.8 min (8 steps) on 4 vCPUs, summing to 13 min.", "r²SCAN relaxation in a fixed cell for the elastic constants, 5 runs (22 atoms, 64 k-points): from 3 s (4 steps) to 4 s (7 steps) on one H100 GPU, summing to 20 s.", "r²SCAN relaxation in a fixed cell for the elastic constants (22 atoms, 64 k-points, 8 steps): 25 s on 16 vCPUs (AMD EPYC).", "Together these used 57 vCPU-minutes and 20 s of an H100."]}}